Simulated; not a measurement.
{"formula": "ZrCu6Zn6", "space_group": "Immm", "property": "electric field gradients and quadrupole couplings", "method": {"name": "r²SCAN", "program": "dft", "known_error": "In our tests on 74 crystals, 83 quadrupole couplings of various elements lay typically 10% from the measured ones, and within 25% four times in five, though small ones can be far off."}, "notes": ["The gradients are for atoms at rest. Vzz is the tensor's principal value of largest size. A coupling is the size of eQVzz/h, for the isotope's tabulated quadrupole moment Q (Stone, IAEA, INDC(NDS)-0833, 2021). A site's number counts its element's sites in the structure's order."], "caution": "Some of these results are doubtful; see the notes after them.", "structure": {"cell": {"a": 4.842, "b": 8.423, "c": 8.557}, "sites": [["Zr", "2a", 0, 0, 0], ["Cu", "4h", 0, 0.2786, 0.5], ["Cu", "8k", 0.25, 0.25, 0.25], ["Zn", "4g", 0, 0.3437, 0], ["Zn", "4i", 0, 0, 0.3484], ["Zn", "4j", 0.5, 0, 0.1992]], "relaxed_in": "r²SCAN", "starting_structure": "a calculated one from the Alexandria database"}, "values": {"sites": {"Zr": {"Vzz_1e21_V_per_m2": 3.59, "asymmetry": 0.29, "isotope": "91Zr", "quadrupole_coupling_size_MHz": 15.3, "highest_NQR_line_MHz": 4.51}, "Cu1": {"Vzz_1e21_V_per_m2": -3.42, "asymmetry": 0.63, "Vzz_axis": "along c", "isotope": "63Cu", "quadrupole_coupling_size_MHz": 18.2, "highest_NQR_line_MHz": 9.68}, "Cu2": {"Vzz_1e21_V_per_m2": 3.12, "asymmetry": 0.52, "Vzz_axis": "at 82° to its shortest bond (to Cu)", "isotope": "63Cu", "quadrupole_coupling_size_MHz": 16.6, "highest_NQR_line_MHz": 8.66}, "Zn1": {"Vzz_1e21_V_per_m2": -1.04, "asymmetry": 0.4, "isotope": "67Zn", "quadrupole_coupling_size_MHz": 3.08, "highest_NQR_line_MHz": 0.898}, "Zn2": {"Vzz_1e21_V_per_m2": 3.67, "asymmetry": 0.33, "isotope": "67Zn", "quadrupole_coupling_size_MHz": 10.8, "highest_NQR_line_MHz": 3.18}, "Zn3": {"Vzz_1e21_V_per_m2": -4.56, "asymmetry": 0.67, "isotope": "67Zn", "quadrupole_coupling_size_MHz": 13.4, "highest_NQR_line_MHz": 3.76}}}, "ground_state": {"method": "r²SCAN", "program": "dft", "energy_above_hull_meV_per_atom": 12, "magnetic_order": "none"}, "notes_on_the_results": {"notes": ["At Cu1, a coarser mesh of k-points changes the gradient by 6%.", "At Cu2, a coarser mesh of k-points changes the gradient by 6%.", "By Löwdin's projections, Cu1's d orbitals hold 9.79 electrons, and dxy + dx²−y² − (dxz + dyz)/2 − dz² is 0.00, with z along the axis of Vzz; Cu2's d orbitals hold 9.79 electrons, and dxy + dx²−y² − (dxz + dyz)/2 − dz² is −0.02, with z along the axis of Vzz. These counts move charge from anions to cations, so they compare only between sites with like neighbours, and to about 0.03 electron. A positive imbalance makes Vzz more positive, but uneven p orbitals, which aren't counted, often outweigh it.", "At Zr, Zn1, Zn2 and Zn3, a coarser mesh of k-points may change the gradient by up to a quarter, or by 0.04 × 10²¹ V/m² where it is small."]}, "run_times": {"this_property": ["r²SCAN single point with electric field gradients, 2 runs (13 atoms): 14 s (500 k-points) and 28 s (1,215 k-points) on 16 vCPUs (AMD EPYC).", "r²SCAN single point (13 atoms, 500 k-points): 18 s on 16 vCPUs (AMD EPYC).", "Together these used 16 vCPU-minutes."]}}